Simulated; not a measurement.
{"formula": "La6TcO12", "space_group": "R-3", "property": "a calculation that gave no result", "of": {"calculation": "magnetocrystalline anisotropy", "settings": {"functional": "r2SCAN", "self-consistent": false}}, "method": {"name": "magnetocrystalline anisotropy, for the crystal as relaxed in r²SCAN", "program": "dft"}, "notes": ["The remaining notes are on the crystal's structure and ground state.", "r²SCAN can choose the wrong magnetic order, or give one to a crystal that really has none."], "caution": "The crystal's structure or ground state is in some doubt; see the notes after the results.", "structure": {"cell": {"a": 10.288, "c": 9.93}, "sites": [["La", "18f", 0.0484, 0.2565, 0.6489], ["Tc", "3a", 0, 0, 0], ["O", "18f", 0.0379, 0.228, 0.4048], ["O", "18f", 0.0407, 0.1762, 0.8951]], "relaxed_in": "r²SCAN", "starting_structure": "a calculated one from the Open Quantum Materials Database"}, "ground_state": {"method": "r²SCAN", "program": "dft", "energy_above_hull_meV_per_atom": 6, "magnetic_order": "ferromagnetic", "kind_of_order_is_decided_in_this_method": false}, "notes_on_the_results": {"notes": ["The anisotropy is not settled, since the spins' response to spin–orbit coupling could not be solved in second variation. Self-consistent runs, which don't need that response, weren't made.", "The remaining notes are on the crystal's structure and ground state.", "The magnetic order is undecided, since the lowest states are too close to rank with confidence.", "The gap depends on the order: in r²SCAN and on the same k-points, another state, with opposed spins and no net moment, has a gap that is 0.06 eV wider.", "Without a U, the gap in r²SCAN of a compound with moments on an open d shell can be several times too narrow."]}, "run_times": {"this_calculation": ["r²SCAN single point with force-theorem magnetic anisotropy, stopped by an error (19 atoms, 54 k-points, spin-polarised): 34 s on 16 vCPUs (Intel Xeon).", "r²SCAN single point (19 atoms, 54 k-points, spin-polarised): 92 s on 4 vCPUs (Intel Xeon).", "pymatgen, Ewald sums of magnetic dipoles: 1 s on 4 vCPUs (AMD EPYC).", "Together these used 15 vCPU-minutes."]}}